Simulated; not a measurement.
{"formula": "HfVSn", "space_group": "P4/nmm", "property": "magnetic moments under pressure", "method": {"name": "r²SCAN, from cells of slightly less and more volume with the shape and atoms relaxed, at 0 K", "program": "dft", "known_error": "In our tests of r²SCAN on three strongly magnetic metals, the net moment's fall with pressure was within 12% of the measured one in two of them, but three times too small in YFe₂, and in 29 crystals whose d ln m/d ln V was 1 or more, another meta-GGA found no magnetic order in half, and typically differed by a factor of two in the rest."}, "notes": ["r²SCAN can give V, Cr or Mn moments that are too large, or that the real metal lacks, and may then make it far too soft. In one test, on ten metals in which a third or more of the atoms were of those elements and had at least 1 μB, three bulk moduli were 24 to 43% below the measured ones, and the rest within 18%.", "The values leave out spin–orbit coupling.", "The remaining notes are on the crystal's structure and ground state.", "r²SCAN's large moments on V made several metals' volumes over 5% too large in our tests."], "caution": "Some of these results are doubtful; see the notes after them.", "values": {"log_moment_slope_with_log_volume": 2.76, "hydrostatic_bulk_modulus_GPa": 115}, "structure": {"origin_choice": 2, "cell": {"a": 3.899, "c": 7.695}, "sites": [["Hf", "2c", 0.25, 0.25, 0.3677], ["V", "2a", 0.75, 0.25, 0], ["Sn", "2c", 0.25, 0.25, 0.7464]], "relaxed_in": "r²SCAN", "starting_structure": "a calculated one from the Alexandria database"}, "ground_state": {"method": "r²SCAN", "program": "dft", "energy_above_hull_meV_per_atom": 78, "magnetic_order": "antiferromagnetic"}, "notes_on_the_results": {"notes": ["With 2% less and more volume (steps of 0.02 in ln V), and the shape and atoms relaxed, in the same magnetic order, the pressure changes by +2.41 and −2.21 GPa, which is a bulk modulus of 115 GPa. Each 1% of volume changes a by 0.38% and c by 0.24%.", "The integral of the spin density's size, which is 0.63 μB per atom, changes by −5.69% when squeezed and by +5.36% when stretched, so d ln m/d ln V is 2.76.", "In this method a strain lowers the structure's energy, so it is mechanically unstable, and these results are for it with its symmetry kept.", "The remaining notes are on the crystal's structure and ground state.", "Only some starts reach its moments, and DFT often gives such a metal moments that the real one lacks, so this one's may not be real."]}, "run_times": {"this_property": ["r²SCAN relaxation in a fixed cell, 5 runs (12 atoms, 392 k-points, spin-polarised): from 25 s (1 step) to 84 s (4 steps) on 16 vCPUs (Intel Xeon), summing to 4.1 min."]}}